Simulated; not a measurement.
{"formula": "LaAuO2", "space_group": "Immm", "property": "elastic stiffness", "method": {"name": "r²SCAN, from the stresses under strains of about 1% with the atoms relaxed, at 0 K", "program": "dft", "known_error": "In our tests of r²SCAN on semiconductors and insulators without moments, the bulk modulus was typically 6% from the measured one (167 crystals), and the shear modulus 4%, mostly too high (57)."}, "notes": ["The constants are the independent ones, in Voigt's notation, with x along a and y in the plane of a and b.", "The first three moduli are a polycrystal's, as Hill's means of Reuss's and Voigt's bounds, and they give the sound speeds and the Debye temperature. The hydrostatic bulk modulus is a single crystal's, in the limit of zero pressure. The minimum conductivity is Cahill's estimate of what vibrations alone would carry in the same solid fully disordered, at high temperature, and isn't the crystal's.", "An elastically stable crystal can still have unstable vibrations.", "The values leave out spin–orbit coupling.", "The remaining notes are on the crystal's structure and ground state.", "In our tests on compounds of Rh, Ir, Pd, Pt or Au with oxygen or a halogen, the gap in r²SCAN was typically 30 to 50% narrower than HSE06's, which may itself be too wide.", "With spin–orbit coupling a gap in r²SCAN is usually too narrow, so it needn't be nearer the real one than the gap without."], "caution": "Some of these results are doubtful; see the notes after them.", "values": {"bulk_modulus_GPa": 84.9, "shear_modulus_GPa": 27.1, "young_modulus_GPa": 73.5, "poisson_ratio": 0.36, "elastically_stable": true, "elastic_constants_GPa": {"C11": 123, "C12": 42.9, "C13": 77.9, "C22": 107, "C23": 55.9, "C33": 245, "C44": 15.0, "C55": 13.6, "C66": 29.5}, "density_g_per_cm3": 8.16, "hydrostatic_bulk_modulus_GPa": 77.8, "bulk_modulus_bounds_GPa": [77.8, 92.1], "shear_modulus_bounds_GPa": [22.7, 31.5], "universal_anisotropy_index": 2.1, "bulk_over_shear_modulus": 3.13, "young_moduli_along_x_y_z_GPa": [91.9, 88.1, 187], "linear_compressibilities_along_x_y_z_per_TPa": [5.19, 6.78, 0.88], "longitudinal_sound_speed_km_per_s": 3.85, "transverse_sound_speed_km_per_s": 1.82, "mean_sound_speed_km_per_s": 2.05, "debye_temperature_K": 230, "minimum_lattice_thermal_conductivity_W_per_m_K": 0.59}, "structure": {"cell": {"a": 3.843, "b": 6.301, "c": 12.372}, "sites": [["La", "4i", 0, 0, 0.3016], ["Au", "4g", 0, 0.247, 0], ["O", "8l", 0, 0.2596, 0.1627]], "relaxed_in": "r²SCAN", "starting_structure": "a calculated one from the Alexandria database"}, "ground_state": {"method": "r²SCAN", "program": "dft", "energy_above_hull_meV_per_atom": 76, "magnetic_order": "none"}, "notes_on_the_results": {"notes": ["The crystal is so anisotropic that its polycrystal's shear modulus, and what follows from that, is only a rough guide.", "The remaining notes are on the crystal's structure and ground state.", "Another structure of this formula, one from the Materials Project in space group P6_3/mmc, lies 14 meV per atom below the crystal."]}, "run_times": {"this_property": ["r²SCAN relaxation in a fixed cell for the elastic constants, 6 runs (8 atoms, 128 k-points): from 8 s to 12 s (both of those: 5 steps) on 16 vCPUs (AMD EPYC), summing to 62 s.", "r²SCAN relaxation in a fixed cell for the elastic constants (8 atoms, 128 k-points, 1 step): 9 s on 4 vCPUs (AMD EPYC).", "Together these used 17 vCPU-minutes."]}}